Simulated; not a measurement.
{"formula": "ZnCo2O4", "space_group": "Fd-3m", "property": "the optical frequencies, with the atoms that move in each", "method": {"name": "lattice dynamics at Γ, starting from the crystal as relaxed in HSE06", "program": "our DFT code", "run_in": "HSE06", "as_run": ["Our DFT code calculated the vibrations at Γ by perturbation theory in HSE06, for the relaxed crystal. The force constants come from a coarser k-mesh than usual, and are corrected by the change that r²SCAN shows between the two."], "in_general": "The harmonic frequencies at the zone centre of the primitive cell are calculated in the ground state's own method and magnetic order, for a metal or an insulator. They leave out the longitudinal shift, anharmonicity and the rest of the zone, so they can't show that a crystal is stable. Against 15 or more crystals' measurements, r²SCAN's and HSE06's highest frequency was typically 2 or 3% off, more if soft. Our DFT code gives the force constants, or VASP the forces on displaced atoms, from which our own scripts take them. The scripts impose the crystal's symmetry and the acoustic sum rule, and find the modes."}, "notes": ["Our DFT code calculated the vibrations at Γ by perturbation theory in HSE06, for the relaxed crystal. The force constants come from a coarser k-mesh than usual, and are corrected by the change that r²SCAN shows between the two."], "values": {"lowest_optical_vibration_at_Γ_in_cm⁻¹": 190, "highest_vibration_at_Γ_without_the_longitudinal_shift_in_cm⁻¹": 749}, "structure": {"origin_choice": 2, "cell": {"a": 8.052}, "sites": [["Zn", "8a", 0.125, 0.125, 0.125], ["Co", "16d", 0.5, 0.5, 0.5], ["O", "32e", 0.2646, 0.2646, 0.2646]], "relaxed_in": "HSE06", "starting_structure": "a calculated one from the Materials Project"}, "notes_on_the_results": {"notes": ["Optical vibrations at Γ in cm⁻¹, each with the element that has the largest share of its kinetic energy: 190 (×3, 95% Zn), 207 (×3, 64% Zn), 256 (×3, 76% Co), 382 (×2, 99% Co), 404 (×3, 82% Co), 489 (×3, 100% O), 494 (100% Co), 525 (×2, 100% O), 544 (×3, 76% O), 545 (×2, 99% O), 553 (×3, 96% O), 583 (×3, 72% O), 657 (×3, 99% O), 688 (×3, 82% O), 718 (100% O), 749 (100% O). In a polar crystal these are the transverse frequencies.", "Each element's frequency in cm⁻¹, if one of its atoms moved in every primitive cell, all in step, with the other atoms held, as a root mean square over sites and directions: Zn 220, Co 393 and O 570. The root mean square of all the frequencies at Γ, with the three acoustic ones as zero, is 486 cm⁻¹."]}, "run_times": {"this_calculation": ["Our DFT code, HSE06 DFPT Γ-point phonons with their ground state (14 atoms, 4×4×4 k-mesh): 2.9 min on 16 vCPUs (AMD EPYC).", "Our DFT code, r²SCAN DFPT Γ-point phonons with their ground state (14 atoms, 4×4×4 k-mesh): 27 s on 4 vCPUs (AMD EPYC).", "Our DFT code, r²SCAN DFPT Γ-point phonons with their ground state (14 atoms, 5×5×5 k-mesh): 14 s on 16 vCPUs (AMD EPYC).", "Together these used 52 vCPU-minutes."]}}